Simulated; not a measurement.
{"title": "Ligand's decomposition on a metal, on bare Ta(110): first Et is adsorbed alone; and in this step it breaks at its C–H bond", "sort": "ligand's decomposition on a metal", "process": "Steps of this sort occur in chemical vapour and atomic layer deposition. These molecules and this surface are one of many combinations that were calculated for comparison, and need not be a working process.", "equation": "Et* → CH₂=CH₂* + H*", "notation": "A star marks what is bound to the surface.", "surface": "bare Ta(110), carrying the product of C₂H₆ → Et* + H", "molecules": ["C₂H₆, ethane"], "series": [{"series": "on several surfaces: first Et is adsorbed alone; and in this step it breaks at its C–H bond", "what_changes": "the surface", "here": "bare Ta(110)"}, {"series": "on bare Ta(110): first L is adsorbed alone; and in this step it breaks at its C–H bond", "what_changes": "the ligand L", "here": "Et"}], "method": {"slab": "The slab was cut from the bulk crystal, with 4 atomic layers. The lowest 2 are held at the bulk's places. The cell has r²SCAN+rVV10's own lattice constants. For this record DFT relaxed all but the 32 held atoms of the slab's 71 (Ta₆₄C₂H₅), in a periodic cell of 11.41 by 11.41 Å at 109° (1.23 nm²) that is 22.5 Å high.", "dft": "Plane-wave PAW DFT in our DFT code, with a cutoff of 510 eV (around which the plane waves fade out), a 3×3 mesh of k-points shifted from Γ by 0.5 and 0.5 of a step, Gaussian smearing of 0.2 eV and a dipole correction. Structures were converged on r²SCAN+rVV10's own forces, to 0.03 eV/Å unless a doubt says otherwise, by our optimiser, in which a learned potential only chooses the next point. Each energy is then a single point with a search for lower electronic states, magnetic ones included. The values in rev-vdW-DF2 and RPBE are such single points on r²SCAN+rVV10's structures, and not those methods' own minima or saddles. RPBE has no dispersion term, so can put a state that dispersion binds, as it does a large adsorbed molecule, far too high.", "search": "Paths were searched with the potential PET-MAD (PET-MAD-S 1.6, learned from r²SCAN without spin), with D3(BJ) added. From 9 choices of reacting atoms it relaxed 198 poses with the bonds half made, tried to climb from 10 of them to saddles, and drove the bonds from 20 other starts, and found 26 paths, repeats included. The choices were of these sorts: with the ligand's H brought to a Ta atom bonded to two C and ten Ta; with the ligand's H brought to a Ta atom bonded to ten Ta; with the ligand's H brought to a Ta atom bonded to one C and ten Ta. A second learned potential made 130 further searches for saddles. 4 of the lowest paths were then tried in DFT. The record gives one that runs downhill from the gas if there is one, and otherwise the lowest, preferring those without side reactions. Each saddle has a negative curvature in DFT, and was followed down on both sides. A lower path, or another reaction altogether, may exist.", "zero_point_terms": "They are harmonic, from the vibrations of 11 atoms at and around the reacting bonds, with all the others held. Each is for r²SCAN+rVV10's own states, and needn't suit a method whose value is between others.", "warnings": "The optimiser's points go through the program's interface for dynamics, which can warn of a trajectory's energy whenever the search jumps to an unrelated structure. A real change of electronic state at a given structure shows against its single point, and is then listed as a doubt."}, "known_errors": ["This sort of step passed our check against measurements. Against 3 measured barriers to breaking a C–H bond of an alkyl or of formate, on Cu and Al, with zero-point terms added, r²SCAN+rVV10 was off by 0.17 eV on average (16% of their mean size), and too low in each. On the same structures the error was 0.20 eV (19%) in rev-vdW-DF2, 0.23 eV (22%) in RPBE. Of 2 differences over 0.3 eV between those cases, r²SCAN+rVV10 had the right sign in 2, and was off by 0.21 eV (30%) on average. One reference rests on a desorption peak with an assumed prefactor, and no other bond or metal was checked.", "In 97 random steps of this kind, searched with one potential, a second search with twice the tries found a path more than 0.1 eV lower, or one with no barrier, in 16, where barriers averaged 0.9 eV. Three slower ones hadn't ended, and neither search can find a mechanism that wasn't among its routes.", "On our structures, mostly of non-metals, VASP's single points repeated 133 of r²SCAN+rVV10's barriers to 0.008 eV on average (1% of their mean size), and 159 reaction energies to 0.012 eV (1%). A finer k-mesh moved such values by under 0.01 eV on average (under 1%), and by 0.17 eV at most.", "Energies are electronic ones, extrapolated to no smearing, with no zero-point, thermal or entropy terms and no spin–orbit coupling. They hold for this slab and coverage, and the slab's size wasn't varied for this case."], "reacting_bonds": {"site_and_mechanism": "with the ligand's H brought to a Ta atom bonded to ten Ta", "bonds_to_break": ["C66–H70"], "pairs_that_the_search_drew_together": ["H70–Ta49"], "bonds_free_to_break_or_stay": ["C65–Ta50", "C65–Ta51", "C65–Ta62", "C66–Ta50"]}, "outcome": "One saddle was found on the path.", "values": [{"quantity": "barrier", "definition": "The energy of the saddle less that of the surface before the step.", "eV": {"r²SCAN+rVV10": 0.31, "rev-vdW-DF2": 0.3, "RPBE": 0.32}, "agreement": "The slab's 2 methods with dispersion span 0.01 eV, or 3% of r²SCAN+rVV10's value.", "zero_point_term_to_add_eV": {"r²SCAN+rVV10": -0.14}}, {"quantity": "reverse barrier", "definition": "The energy of the saddle less that of the path's end.", "eV": {"r²SCAN+rVV10": 0.88, "rev-vdW-DF2": 0.77, "RPBE": 0.74}, "agreement": "The slab's 2 methods with dispersion span 0.11 eV, or 12% of r²SCAN+rVV10's value.", "zero_point_term_to_add_eV": {"r²SCAN+rVV10": -0.02}}, {"quantity": "reaction energy", "definition": "The energy of the path's end less that of the surface before the step. It's negative where the step releases energy. The product is the minimum in which this path ends, and may not be the lowest.", "eV": {"r²SCAN+rVV10": -0.57, "rev-vdW-DF2": -0.47, "RPBE": -0.42}, "agreement": "The slab's 2 methods with dispersion agree on the sign, and span 0.10 eV, or 18% of r²SCAN+rVV10's value. RPBE, without dispersion, has the same sign as r²SCAN+rVV10.", "zero_point_term_to_add_eV": {"r²SCAN+rVV10": -0.12}}, {"quantity": "reaction energy to the lowest product found", "definition": "The same equation's energy, to the lowest product of a separate search over sites and conformers, which a learned potential proposed and DFT relaxed. No path to that product was calculated. This case's series take this value. Its route or site, before it relaxed: with the ligand's H brought to a Ta atom bonded to ten Ta. In it C65 is bonded to H67, H68, C66, Ta62, Ta63 and Ta51; C66 is bonded to H70, H71, C65, Ta51 and Ta50; H69 is bonded to Ta54, Ta55 and Ta50.", "eV": {"r²SCAN+rVV10": -1.2, "rev-vdW-DF2": -1.0, "RPBE": -0.84}, "agreement": "The slab's 2 methods with dispersion agree on the sign, and span 0.20 eV, or 17% of r²SCAN+rVV10's value. RPBE, without dispersion, has the same sign as r²SCAN+rVV10."}], "rate_constants": {"about": "log₁₀ of rates in s⁻¹ over one saddle at one site, by harmonic transition-state theory. Each takes its method's energies, and r²SCAN+rVV10's quantum vibrations of the atoms that the zero-point terms cover, with those under 50 cm⁻¹ raised to that. The spread is that of the methods with dispersion. It isn't the whole error, since tunnelling, other paths, anharmonic motion and the other atoms' entropy are left out. None is given where a barrier is too low for the theory, or from a molecule that the method binds by under 3kT. They haven't been checked against measurements, and aren't rates of growth or etching.", "tables": [{"of": "From the surface before the step over the saddle.", "rates": [{"celsius": 100, "log10_per_second": {"r²SCAN+rVV10": 10.5, "rev-vdW-DF2": 10.6, "RPBE": 10.3}, "spread_in_decades": 0.1}, {"celsius": 200, "log10_per_second": {"r²SCAN+rVV10": 11.1, "rev-vdW-DF2": 11.1, "RPBE": 10.9}, "spread_in_decades": 0.0}, {"celsius": 300, "log10_per_second": {"r²SCAN+rVV10": 11.5, "rev-vdW-DF2": 11.5, "RPBE": 11.3}, "spread_in_decades": 0.0}, {"celsius": 400, "log10_per_second": {"r²SCAN+rVV10": 11.7, "rev-vdW-DF2": 11.8, "RPBE": 11.6}, "spread_in_decades": 0.1}]}, {"of": "Backwards from the path's end over the saddle.", "rates": [{"celsius": 100, "log10_per_second": {"r²SCAN+rVV10": 1.6, "rev-vdW-DF2": 3.0, "RPBE": 3.4}, "spread_in_decades": 1.4}, {"celsius": 200, "log10_per_second": {"r²SCAN+rVV10": 4.2, "rev-vdW-DF2": 5.3, "RPBE": 5.6}, "spread_in_decades": 1.1}, {"celsius": 300, "log10_per_second": {"r²SCAN+rVV10": 5.8, "rev-vdW-DF2": 6.7, "RPBE": 7.0}, "spread_in_decades": 0.9}, {"celsius": 400, "log10_per_second": {"r²SCAN+rVV10": 7.0, "rev-vdW-DF2": 7.8, "RPBE": 8.0}, "spread_in_decades": 0.8}]}]}, "states": {"about": "All of these are r²SCAN+rVV10's, unless a key names another method. An atom's number is its place in the cell, and a bonded neighbour is any atom within about 1.3 times the sum of the covalent radii, which at a saddle can be a mere contact. Energies count from the surface before the step, with any arriving gas far away. An imaginary wavenumber is from DFT's curvature along a direction that the optimiser's model gave, so its size is a lower limit. Stiff vibrations are the harmonic ones above 1300 cm⁻¹, of the atoms around the reacting bonds alone. A d band's centre is taken from 10 eV below the Fermi level to 5 eV above. The dipole is the whole cell's, and is positive where its positive end is on top.", "in_order": [{"state": "the surface before the step", "is": "a minimum", "energy_eV": 0.0, "lengths_Å": {"C66–H70": 1.15, "H70–Ta49": 3.24, "C65–Ta50": 2.33, "C65–Ta51": 2.46, "C65–Ta62": 2.46, "C66–Ta50": 2.59}, "bonded_neighbours_Å": {"Ta49": "10 Ta at 2.77 to 3.29", "Ta50": "H70 2.10, C65 2.33, C66 2.59, 10 Ta at 2.85 to 3.30", "Ta51": "H67 2.16, C65 2.46, 10 Ta at 2.80 to 3.34", "Ta62": "H68 2.16, C65 2.46, 10 Ta at 2.80 to 3.34", "C65": "H67 1.13, H68 1.13, C66 1.53, Ta50 2.33, Ta51 2.46, Ta62 2.46", "C66": "H69 1.09, H71 1.09, H70 1.15, C65 1.53, Ta50 2.59", "H70": "C66 1.15, Ta50 2.10"}, "bader_charges_e": {"Ta49": -0.12, "Ta50": 0.31, "Ta51": 0.1, "Ta62": 0.1, "C65": -0.57, "C66": -0.03, "H70": -0.08}, "work_function_eV": 4.4, "d_band_centres_from_the_fermi_level_eV": {"Ta49": 0.63, "Ta50": 0.46, "Ta51": 0.53, "Ta62": 0.53}, "dipole_e_Å": 0.43}, {"state": "the path's start", "is": "a minimum", "energy_eV": 0.0, "lengths_Å": {"C66–H70": 1.15, "H70–Ta49": 3.24, "C65–Ta50": 2.33, "C65–Ta51": 2.46, "C65–Ta62": 2.46, "C66–Ta50": 2.59}}, {"state": "the saddle", "is": "a saddle", "energy_eV": 0.31, "lengths_Å": {"C66–H70": 1.54, "H70–Ta49": 2.6, "C65–Ta50": 2.29, "C65–Ta51": 2.5, "C65–Ta62": 2.5, "C66–Ta50": 2.35}, "imaginary_wavenumber_per_cm": 1078, "stiff_vibrations_per_cm": [1340, 1439, 1709, 2618, 2644, 3088, 3164], "bonded_neighbours_Å": {"Ta49": "10 Ta at 2.79 to 3.31", "Ta50": "H70 1.88, C65 2.29, C66 2.35, 10 Ta at 2.86 to 3.31", "Ta51": "H67 2.19, C65 2.50, 10 Ta at 2.80 to 3.28", "Ta62": "H68 2.19, C65 2.50, 10 Ta at 2.80 to 3.28", "C65": "H67 1.13, H68 1.13, C66 1.49, Ta50 2.29, Ta62 2.50, Ta51 2.50", "C66": "H71 1.09, H69 1.09, C65 1.49, Ta50 2.35", "H70": "Ta50 1.88"}, "bader_charges_e": {"Ta49": -0.03, "Ta50": 0.45, "Ta51": 0.1, "Ta62": 0.1, "C65": -0.54, "C66": -0.17, "H70": -0.25}, "work_function_eV": 4.43, "dipole_e_Å": 0.41}, {"state": "the path's end", "is": "a minimum", "energy_eV": -0.57, "lengths_Å": {"C66–H70": 2.71, "H70–Ta49": 2.03, "C65–Ta50": 2.32, "C65–Ta51": 2.42, "C65–Ta62": 2.42, "C66–Ta50": 2.22}, "stiff_vibrations_per_cm": [1392, 1432, 2502, 2523, 3086, 3163], "bonded_neighbours_Å": {"Ta49": "H70 2.03, 10 Ta at 2.78 to 3.28", "Ta50": "H70 1.96, C66 2.22, C65 2.32, 10 Ta at 2.89 to 3.44", "Ta51": "H67 2.12, C65 2.42, 10 Ta at 2.80 to 3.32", "Ta62": "H68 2.12, C65 2.42, 10 Ta at 2.80 to 3.32", "C65": "H67 1.14, H68 1.14, C66 1.48, Ta50 2.32, Ta62 2.42, Ta51 2.42", "C66": "H71 1.09, H69 1.09, C65 1.48, Ta50 2.22", "H70": "Ta50 1.96, Ta49 2.03, Ta54 2.03"}, "bader_charges_e": {"Ta49": 0.07, "Ta50": 0.68, "Ta51": 0.12, "Ta62": 0.12, "C65": -0.58, "C66": -0.3, "H70": -0.59}, "work_function_eV": 4.58, "dipole_e_Å": 0.3, "other_bonds_since_the_reactants": "Ta54–H70 formed"}]}, "structures": {"about": "Positions in Å of the reacting groups and the atoms that hold them, with the vacuum along +z. The slab is periodic in its plane, so two bonded atoms may be printed a cell apart. The minima and saddles are r²SCAN+rVV10's.", "the path's start": "Ta49 3.85 5.35 12.89; Ta50 2.86 8.06 13.00; Ta51 1.94 10.76 12.93; Ta54 5.75 8.03 12.89; Ta62 0.01 8.03 12.93; C65 1.49 9.03 14.62; C66 2.49 8.32 15.54; H67 1.45 10.12 14.93; H68 0.45 8.71 14.93; H69 3.05 9.03 16.16; H70 3.32 7.73 15.02; H71 2.01 7.57 16.16", "the saddle": "Ta49 3.87 5.36 12.92; Ta50 2.88 8.05 12.99; Ta51 1.91 10.74 12.95; Ta54 5.74 8.02 12.92; Ta62 0.02 8.06 12.95; C65 1.61 8.95 14.67; C66 2.70 8.17 15.33; H67 1.63 10.02 15.00; H68 0.60 8.57 15.00; H69 3.42 8.77 15.88; H70 3.77 7.42 14.52; H71 2.37 7.30 15.88", "the path's end": "Ta49 3.86 5.35 12.91; Ta50 2.87 8.05 13.17; Ta51 1.89 10.78 12.92; Ta54 5.75 8.03 12.91; Ta62 -0.02 8.07 12.92; C65 1.38 9.11 14.60; C66 2.43 8.37 15.32; H67 1.36 10.21 14.89; H68 0.34 8.76 14.89; H69 3.17 8.96 15.86; H70 4.34 7.01 13.96; H71 2.12 7.47 15.86"}, "run_times": ["search for the lowest product with the learned potential PET-MAD and D3(BJ), 2 runs (71 to 72 atoms): 187 to 276 s each on 16 vCPUs (AMD EPYC, Intel Xeon).", "first guesses at the step's saddles with the learned potential PET-MAD and D3(BJ), 2 runs (71 to 72 atoms): 175 to 318 s each on 16 vCPUs (Intel Xeon).", "relaxations with a learned potential, and not DFT, 2 runs (71 atoms): 6 to 30 s each on one shared H100.", "checks of the proposed structures with the learned potential PET-MAD and D3(BJ), 3 runs (71 to 72 atoms): 19 to 57 s each on 8 vCPUs (AMD EPYC).", "r²SCAN+rVV10 relaxation in our DFT code, with the learned potential PET-MAD choosing the steps, 9 runs (64 to 71 atoms): 317 to 762 s each on 16 vCPUs (AMD EPYC, Intel Xeon, Intel Xeon Platinum 8375C).", "r²SCAN+rVV10 single point in our DFT code, with a search for lower electronic states, 12 runs (64 to 71 atoms): 1,024 to 3,642 s each on 16 vCPUs (AMD EPYC, AMD EPYC 9755, Intel Xeon, Intel Xeon 6975P-C).", "r²SCAN+rVV10 relaxation of a molecule in our DFT code, with the learned potential PET-MAD choosing the steps (8 atoms): 16 s on 8 vCPUs (AMD EPYC).", "r²SCAN+rVV10 single point of a molecule in our DFT code, with a search for lower electronic states (8 atoms): 13 s on 8 vCPUs (AMD EPYC).", "search for the step's paths with the learned potential PET-MAD and D3(BJ) (71 atoms): 1,772 s on 16 vCPUs (AMD EPYC).", "searches for saddles and their ends with a learned potential, and not DFT, 3 runs (71 atoms): 6 to 117 s each on one shared H100.", "turning groups about their bonds, with no energies: 8 s on 4 vCPUs (Intel Xeon).", "r²SCAN+rVV10 search for saddles and their ends in our DFT code, with the learned potential PET-MAD choosing the steps (71 atoms): 2,440 s on 16 vCPUs (AMD EPYC).", "rev-vdW-DF2 single point in our DFT code, with a search for lower electronic states, 2 runs (71 atoms): 1,060 to 1,102 s each on 16 vCPUs (Intel Xeon, Intel Xeon 6975P-C).", "RPBE single point in our DFT code, with a search for lower electronic states, 2 runs (71 atoms): 512 to 1,518 s each on 16 vCPUs (AMD EPYC, Intel Xeon).", "rev-vdW-DF2 single points on 2 structures in our DFT code, with a search for lower electronic states (71 atoms): 1,626 s on 16 vCPUs (AMD EPYC).", "RPBE single points on 2 structures in our DFT code, with a search for lower electronic states (71 atoms): 1,104 s on 16 vCPUs (AMD EPYC).", "r²SCAN+rVV10 force constants by finite differences in our DFT code, 3 runs (71 atoms): 5,744 to 6,233 s each on 16 vCPUs (AMD EPYC 9755, Intel Xeon)."]}